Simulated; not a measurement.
{"formula": "Mn4GeSiC2", "space_group": "P-6m2", "property": "magnetocrystalline anisotropy and orbital moments", "method": {"name": "r²SCAN with spin–orbit coupling, in the projected form, by second variation, summed by tetrahedra", "program": "dft", "known_error": "On 20 ferromagnetic metals in our tests, given their measured structures and orders, it had the measured easy direction for 16 and the anisotropy constant within a factor of two for 10, but another order can reverse its sign. r²SCAN has no unique form for spins that can tilt. On 60 random magnets with small cells, in the DFT code but with smearing, older PAW data and coarser k-meshes, the spin–orbit part in its multicollinear form, which we trust less, differed from the projected form's by a median of 21%, and had the other sign for 6. In the projected form, second variation came within 10% of self-consistent runs for 56 of the 58 of those that had both."}, "notes": ["The anisotropy is for 0 K, and includes the dipolar energy. We haven't tested the orbital moments against measurements.", "The remaining notes are on the crystal's structure and ground state.", "r²SCAN can give a metal moments that are too large, or that the real one lacks, and can choose the wrong order."], "values": {"anisotropy_constant_MJ_per_m3": -0.67, "anisotropy_energy_meV_per_magnetic_atom": -0.091, "easy_plane_at_right_angles_to": "c", "direction_is_clear_of_the_k_point_error": true, "orbital_moments_μB": {"spins along c": {"Mn1": 0.004, "Mn2": 0.005}, "spins along a": {"Mn1": 0.009, "Mn2": 0.011}}}, "structure": {"cell": {"a": 2.922, "c": 11.799}, "sites": [["Mn", "2g", 0, 0, 0.3423], ["Mn", "2h", "1/3", "2/3", 0.165], ["Ge", "1a", 0, 0, 0], ["Si", "1d", "1/3", "2/3", 0.5], ["C", "2i", "2/3", "1/3", 0.2525]], "relaxed_in": "r²SCAN", "starting_structure": "a calculated one from the Open Quantum Materials Database"}, "ground_state": {"method": "r²SCAN", "program": "dft", "energy_above_hull_meV_per_atom": 105, "magnetic_order": "antiferromagnetic"}, "notes_on_the_results": {"notes": ["In the calculated order, spins are opposed in all of the Mn1–Mn2 pairs at 2.69 Å and in none of the Mn1–Mn1 pairs at 2.92 Å. An element's sites are numbered as they come in the structure. The real crystal's pattern can be another.", "Spin–orbit coupling is added to the collinear state by second variation. In r²SCAN the spin moments within atomic spheres are Mn1 ±2.03, Mn2 ±2.02 μB.", "The spins lie in the plane at right angles to c. Along c they cost 0.091 meV per magnetic atom more, so K = −0.67 MJ/m³, to within about 0.02 from the k-points and how they are summed.", "In meV per magnetic atom, the energy along a less that along c is made of −0.010 from spin–orbit coupling in second variation with smearing, +0.000 from removing the smearing and −0.081 from the dipolar fields between the atoms (without a sample's shape). Half the change in each element's spin–orbit energy is Mn −0.024, Ge +0.011, Si +0.001, C +0.000. That splits what two elements cause together equally between them, and would add up to the first part if second order were exact.", "Orbital moments are means over a site's atoms, projected on orthogonalised (Löwdin) atomic orbitals, in second variation, and positive where parallel to the atom's spin.", "The dipolar part is summed over the spin density of the run without spin–orbit coupling. It leaves out each atom's field on itself, taking an atom to be all the points that lie nearest to it.", "In its projected form, r²SCAN sees the spin density only along the direction that is being tested, so a tilt of the spins away from that direction has no exchange field.", "The finest k-mesh has 5,408 points. The directions' energies are summed on it by tetrahedra, which have no smearing but converge more slowly with the k-mesh. The density, the spin and orbital moments and the elements' shares have a Gaussian smearing of 0.1 eV. The PAW data and the cutoff, of 528 eV, are the defaults of the DFT code."]}, "run_times": {"this_property": ["r²SCAN single point (8 atoms, 676 k-points, spin-polarised): 30 s on 4 vCPUs (Intel Xeon).", "NumPy and SciPy, dipolar sum over the spin density: 4 s on 4 vCPUs (Intel Xeon).", "r²SCAN single point with force-theorem magnetic anisotropy, continued from the converged state (8 atoms, 676 k-points, 5,408-point k-mesh for the non-self-consistent bands, spin-polarised): 4.1 min on 4 vCPUs (Intel Xeon).", "Together these used 19 vCPU-minutes."]}}